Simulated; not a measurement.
{"formula": "Ta5Si3", "space_group": "I4/mcm", "property": "vacancy", "of": {"defect": "Si vacancy", "site": ["Si", "4a", 0, 0, 0.25], "charge": 0}, "method": {"name": "r²SCAN supercell, relaxed in a fixed cell", "program": "dft", "known_error": "In 25 pure metals the vacancy's energy was 0.3 eV from the measured one on average and up to 1.1 eV off; no alloy or metallic compound was checked, and of magnetic compounds only two oxides, whose O vacancies were 0.3 and 0.9 eV too high."}, "notes": ["It is in a supercell of 48 atoms that repeats every 10.0 Å.", "In the compound the chemical potential of Si is at most its element's, and wherever it is lower, the vacancy costs less by as much.", "An element's sites are numbered in the order in which the structure lists them.", "The values leave out spin–orbit coupling.", "The remaining notes are on the crystal's structure and ground state.", "A real form can lie above another if it is made at high pressure or temperature. DFT can also misrank two forms, as r²SCAN puts rutile above anatase, and hcp Co above bcc."], "caution": "The crystal's structure or ground state is in some doubt; see the notes after the results.", "structure": {"cell": {"a": 9.957, "c": 5.094}, "sites": [["Ta", "4b", 0, 0.5, 0.25], ["Ta", "16k", 0.0751, 0.2198, 0], ["Si", "4a", 0, 0, 0.25], ["Si", "8h", 0.1653, 0.6653, 0]], "relaxed_in": "r²SCAN", "starting_structure": "a measured one from the Crystallography Open Database"}, "values": {"formation_energy_with_its_atom_put_in_its_element_eV": 3.14, "the_same_with_no_atom_moved_eV": 3.35, "element_as": "Si (space group Fd-3m)", "change_of_net_moment_muB": 0.0}, "ground_state": {"method": "r²SCAN", "program": "dft", "energy_above_hull_meV_per_atom": 53, "magnetic_order": "none"}, "notes_on_the_results": {"notes": ["Of the sites that DFT relaxed, the cheapest is Si1.", "Relaxing moves the nearest atoms: 2 Si by 0.02 Å inwards on average; 8 Ta by 0.06 Å inwards on average.", "The final run's finer k-points raised the vacancy's energy by 0.10 eV, which is included. A learned potential (PET-OMat) gave DFT its first guesses, and found no other low minimum by pushing the atoms around this vacancy. Also relaxed: Si2, 0.92 eV higher (its largest move is Ta's 0.07 Å). That comparison is only on the relaxation's coarser k-points.", "The remaining notes are on the crystal's structure and ground state.", "The crystal lies 53 meV per atom above another structure of this formula, a measured one (COD 1528331) in space group I4/mcm too but with its atoms arranged differently.", "Spin–orbit coupling takes the ground state's density of states at the Fermi level from 0.42 to 0.33 per eV per atom."]}, "run_times": {"this_property": ["The learned potential PET-OMat, relaxations of a supercell with a vacancy (47 atoms, 2 defect positions): 24 s on 16 vCPUs (AMD EPYC).", "r²SCAN relaxation in a fixed cell, 3 runs (3×3×3 k-mesh): from 20 s (48 atoms, 5 steps) to 36 s (47 atoms, 5 steps) on 16 vCPUs (AMD EPYC), summing to 79 s.", "r²SCAN single point, 7 runs: from 15 s (47 atoms, 3×3×3 k-mesh) to 2.0 min (16 atoms, 600 k-points) on 16 vCPUs, summing to 6.0 min.", "r²SCAN single point, 2 runs: 8 s (16 atoms, 81 k-points) and 48 s (47 atoms, 3×3×3 k-mesh) on 4 vCPUs (AMD EPYC).", "Together these used 2.1 vCPU-hours.", "Its runs, timed or not, include those on the perfect crystal, but not any shared ones behind its element's energy."]}}